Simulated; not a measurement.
{"formula": "La2U2O7", "space_group": "Fd-3m", "property": "relaxed structure and formation energy", "method": {"name": "r²SCAN+U (U = 1 eV on uranium)", "program": "dft", "known_error": "On oxides and halides of Ce and uranium in our tests, it missed measured formation enthalpies by 0.04 eV per atom on average."}, "notes": ["A learned potential took the relaxation's first steps, and DFT finished it. No distortion of lower symmetry was looked for, except any that an order of spins or orbitals brings, so the crystal may be unstable against one.", "The values with spin–orbit coupling rest on a further run, with no atom moved and the spins started along c. All the others leave it out.", "The hull is built from a list of measured and predicted phases of these elements, in the same method. Most of those were relaxed by a learned potential and then loosely by DFT, which in a few left the potential's cell as it was.", "The energies of the metals with a U, and of O₂, F₂ and Cl₂, each have a shift that is fitted to measured formation enthalpies.", "A label such as O1 counts that element's sites, in the structure's order.", "Our list of phases has no other structure of this formula, so none was compared.", "The moments on uranium are the spins alone, without the orbital moment, which opposes the spin and is usually as large or larger. The real moments on uranium, and their order, may be quite different, or they may vanish.", "Uranium has no stable isotope, so this crystal is radioactive.", "The formation energy isn't corrected for spin–orbit coupling.", "In our tests on UO₂, CeO₂ and CeF₃, the gap in r²SCAN+U was about 1 to 3 eV too narrow (against the measured gaps in Chen and Kaltsoyannis, J. Phys. Chem. C 126, 11426, 2022; Lukens et al., Chemical Science, 2023; and Itoh et al., Journal of Luminescence, 2009).", "With spin–orbit coupling a gap in r²SCAN+U is usually too narrow, so it needn't be nearer the real one than the gap without.", "r²SCAN+U can choose the wrong magnetic order, or give one to a crystal that really has none."], "caution": "Some of these results are doubtful; see the notes after them.", "structure": {"origin_choice": 2, "cell": {"a": 11.218}, "sites": [["La", "16c", 0, 0, 0], ["U", "16d", 0.5, 0.5, 0.5], ["O", "8a", 0.125, 0.125, 0.125], ["O", "48f", 0.4051, 0.125, 0.125]], "relaxed_in": "r²SCAN+U (U = 1 eV on uranium)", "before_relaxation": {"source": "a calculated one from the Alexandria database", "space_group": "Fd-3m", "origin_choice": 2, "cell": {"a": 11.149}, "sites": [["La", "16c", 0, 0, 0], ["U", "16d", 0.5, 0.5, 0.5], ["O", "8a", 0.125, 0.125, 0.125], ["O", "48f", 0.4038, 0.125, 0.125]]}}, "values": {"formation_energy_eV_per_atom": -3.72, "energy_above_hull_meV_per_atom": 10, "band_gap_eV": 0.28, "gap_is_direct": true, "least_direct_gap_eV": 0.28, "density_g_per_cm3": 8.15, "volume_Å3_per_atom": 16.04, "magnetic_order": "ferromagnetic", "kind_of_order_is_decided_in_this_method": true, "net_moment_μB_per_formula_unit": 4.0, "band_gap_with_spin_orbit_eV": 0.0, "dimensions_of_bonding": 3, "is_polar": false, "nearest_neighbours_Å": {"U–O": 2.25, "La–O": 2.43}, "neighbours": {"La": "8 O (2 at 2.43 and 6 at 2.64 Å) [LaO₈ cube]", "U": "6 O at 2.25 Å [UO₆ octahedron, angles 78 to 102°]", "O1": "4 La at 2.43 Å", "O2": "2 U at 2.25 Å (124° apart) and 2 La at 2.64 Å"}, "shortest_distances_of_other_pairs_Å": {"La–La": 3.97, "La–U": 3.97, "U–U": 3.97}, "lowest_mixture_of_other_formulas": [{"formula": "UO2", "space_group": "Cmce", "share_of_atoms": 0.545, "formation_energy_eV_per_atom": -3.696, "structure_is_from": "our own calculations"}, {"formula": "La2O3", "space_group": "P-3m1", "share_of_atoms": 0.455, "formation_energy_eV_per_atom": -3.771, "structure_is_from": "the Materials Project"}], "energy_above_that_mixture_meV_per_atom": 10}, "notes_on_the_results": {"notes": ["Through its 8 O, La shares edges with 6 La and 6 U. Through its 6 O, U shares edges with 6 La, and corners with 6 U (U–O–U 124°).", "The formation energy is relative to double hcp La, uranium's fitted energy and O₂'s fitted energy.", "The relaxed crystal is itself among the listed phases, one from Alexandria.", "The gap depends on the magnetic order: on the k-points of the final runs in r²SCAN+U, an order with opposed spins at +2.7 meV per U has a gap about 0.3 eV wider than the given order's.", "A distortion to a lower symmetry shifts atoms by up to 0.03 Å, which is averaged out in the structure that is given.", "Occupations of the f shells' natural orbitals, out of 1 for each spin, with U = 1 eV on uranium: U, majority 0.98, 0.96, 0.16, 0.13, 0.09, 0.06, 0.04 and minority 0.13, 0.09 × 2, 0.05, 0.04, 0.03, 0.00. These 5f orbitals are found without spin–orbit coupling, which would mix them, so the real states are combinations of them.", "The electrons with a U may settle in several states, and this is the lowest that a search found in this cell. The orbitals with a U have less symmetry than the starting structure, and the atoms were free to follow.", "The band gap is direct, at Γ. Both edges of the gap belong to the majority spin.", "With spin–orbit coupling any gap is at most 0.04 eV."]}, "run_times": {"relaxation_and_ground_state": ["The learned potential PET-OMat, first guess at the structure, which DFT may not use (22 atoms): 12 s on 4 vCPUs (Intel Xeon).", "r²SCAN+U single point, 6 runs: from 27 s (22 atoms, 5×5×5 k-mesh, light settings) to 75 s (44 atoms, 8 k-points, spin-polarised, light settings) on 4 vCPUs, summing to 5.6 min.", "r²SCAN+U single point, 13 runs (spin-polarised): from 44 s (22 atoms, 5×5×5 k-mesh) to 18 min (44 atoms, 54 k-points, light settings) on 16 vCPUs, summing to 60 min.", "r²SCAN+U single point (44 atoms, 216 k-points, spin-polarised): 17 min on 32 vCPUs (Intel Xeon).", "r²SCAN+U search for the lowest filling of the orbitals, 2 runs (spin-polarised, light settings): 18 s (22 atoms, 2×2×2 k-mesh) and 17 min (44 atoms, 4 k-points) on 4 vCPUs (Intel Xeon).", "r²SCAN+U relaxation, 4 runs (spin-polarised): from 1.8 min (22 atoms, 5×5×5 k-mesh, 6 steps) to 49 min (44 atoms, 216 k-points, 4 steps) on 16 vCPUs, summing to 99 min.", "r²SCAN+U single point, with its SCF unconverged (44 atoms, 216 k-points, spin-polarised): 21 min on 16 vCPUs (Intel Xeon).", "r²SCAN+U single point with band energies, 3 runs (22 atoms, spin-polarised): from 76 s (75 k-points, bands at 8 k-points) to 3.2 min (5×5×5 k-mesh, bands at 60 k-points) on 16 vCPUs (Intel Xeon), summing to 6.6 min.", "r²SCAN+U+SOC single point with band energies (22 atoms, 75 k-points, bands at 8 k-points): 6.7 min on 16 vCPUs (Intel Xeon).", "Together these used 62 vCPU-hours."]}}